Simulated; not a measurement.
{"formula": "CaSiO3", "space_group": "C2/m", "property": "relaxed structure and formation energy", "method": {"name": "r²SCAN", "program": "dft", "known_error": "On oxides and halides in our tests, it missed measured formation enthalpies by 0.07 eV per atom and volumes by 1% on average. Its competing phases and elements may have used any of our builds. Put on one zero, their energies agreed within 0.13 meV per atom in nine of ten, but about one magnetic run in fifty ended in another state."}, "notes": ["A learned potential took the relaxation's first steps, and DFT finished it. No distortion of lower symmetry was looked for, except any that an order of spins or orbitals brings, so the crystal may be unstable against one.", "The hull is built from a list of measured and predicted phases of these elements, in the same method. Most of those were relaxed by a learned potential and then loosely by DFT, which in a few left the potential's cell as it was.", "A label such as Ca1 counts that element's sites, in the structure's order.", "The formation energy is relative to fcc Ca, diamond Si and O₂ molecules.", "The gap in r²SCAN is typically 20 to 30% too narrow, by our tests."], "structure": {"cell": {"a": 10.555, "b": 8.071, "c": 8.883, "beta": 106.05}, "sites": [["Ca", "4g", 0, 0.2379, 0], ["Ca", "4i", 0.1684, 0, 0.3292], ["Ca", "4i", 0.4639, 0, 0.6546], ["Si", "4i", 0.2645, 0, 0.9749], ["Si", "8j", 0.1289, 0.181, 0.6888], ["O", "4i", 0.1447, 0, 0.0526], ["O", "4i", 0.1379, 0, 0.5984], ["O", "4i", 0.4105, 0, 0.0892], ["O", "8j", 0.0062, 0.1985, 0.2626], ["O", "8j", 0.1466, 0.3355, 0.5854], ["O", "8j", 0.2456, 0.3398, 0.1488]], "relaxed_in": "r²SCAN", "before_relaxation": {"source": "a calculated one from the Open Quantum Materials Database", "space_group": "C2/m", "cell": {"a": 10.367, "b": 8.033, "c": 8.738, "beta": 105.45}, "sites": [["Ca", "4g", 0, 0.2387, 0], ["Ca", "4i", 0.1673, 0, 0.3244], ["Ca", "4i", 0.452, 0, 0.6533], ["Si", "4i", 0.2674, 0, 0.9735], ["Si", "8j", 0.1312, 0.1825, 0.6846], ["O", "4i", 0.1421, 0, 0.0487], ["O", "4i", 0.142, 0, 0.5929], ["O", "4i", 0.4134, 0, 0.094], ["O", "8j", 0.0059, 0.1986, 0.2632], ["O", "8j", 0.1489, 0.3369, 0.5775], ["O", "8j", 0.2384, 0.3379, 0.1522]]}}, "values": {"formation_energy_eV_per_atom": -3.244, "energy_above_hull_meV_per_atom": 32, "cohesive_energy_eV_per_atom": 6.3, "band_gap_eV": 5.63, "gap_is_direct": false, "least_direct_gap_eV": 5.64, "density_g_per_cm3": 3.18, "volume_Å3_per_atom": 12.12, "magnetic_order": "none", "dimensions_of_bonding": 3, "is_polar": false, "nearest_neighbours_Å": {"Si–O": 1.59, "Ca–O": 2.29}, "neighbours": {"Ca1": "8 O at 2.34 to 2.69 Å", "Ca2": "6 O at 2.30 to 2.50 Å [CaO₆ octahedron, angles 70 to 101°]", "Ca3": "7 O at 2.29 to 2.55 Å", "Si1 and Si2": "4 O at 1.59 to 1.68 Å [SiO₄ tetrahedron, angles 101 to 118°]", "O1, O3, O4 and O5": "1 Si at 1.59 to 1.61 Å and 3 Ca at 2.29 to 2.55 Å", "O2 and O6": "2 Si at 1.68 Å (121 to 122° apart) and 1 Ca at 2.50 to 2.69 Å"}, "shortest_distances_of_other_pairs_Å": {"Si–Si": 2.92, "Ca–Ca": 3.05, "Ca–Si": 3.08}, "lowest_mixture_of_other_formulas": [{"formula": "Ca3Si2O7", "space_group": "Ima2", "share_of_atoms": 0.8, "formation_energy_eV_per_atom": -3.306, "structure_is_from": "the Materials Project"}, {"formula": "SiO2", "space_group": "P3_221", "share_of_atoms": 0.2, "formation_energy_eV_per_atom": -3.021, "structure_is_from": "the Materials Project"}], "energy_above_that_mixture_meV_per_atom": 5}, "measured": ["Measured on CaSiO3 (wollastonite, P-1): density 2.91 g/cm³.", "Measured on CaSiO3 (wollastonite, triclinic, P-1): density 2.915 g/cm³.", "Measured on CaSiO3 (wollastonite, P-1): density 2.909 g/cm³ (at STP).", "Measured on CaSiO3 (wollastonite, P-1): formation enthalpy -1633.2 kJ/mol (298 K).", "Measured on CaSiO3 (triclinic, P-1): formation enthalpy -1635 kJ/mol, or -3.389 eV/atom.", "Measured on CaSiO3 (wollastonite, P-1): formation enthalpy -1631.5 kJ/mol (298 K, assessed for consistency with phase equilibria).", "Measured on CaSiO3 (P-1): volume 12.56 Å³/atom (diffraction).", "Measured on CaSiO3 (P-1): volume 13.26 Å³/atom (diffraction).", "Measured on CaSiO3 (P-1): volume 12.18 Å³/atom (diffraction)."], "notes_on_the_results": {"notes": ["Through its 8 O, Ca1 shares edges with 6 Ca and 2 Si, and corners with 6 Si. Through its 6 O, Ca2 shares edges with 4 Ca, and corners with 2 Ca (Ca–O–Ca 125°) and 7 Si. Through its 7 O, Ca3 shares a face with 1 Ca, edges with 4 Ca and 2 Si, and corners with 2 Ca and 3 Si. Through its 4 O, Si1 shares edges with 2 Ca, and corners with 4 Ca and 2 Si (Si–O–Si 122°). Through its 4 O, Si2 shares an edge with 1 Ca, and corners with 6 Ca and 2 Si (Si–O–Si 121 to 122°).", "The crystal lies 32 meV per atom above another structure of this formula, a measured one (COD 9005777) in space group P-1. That structure has a formation energy of −3.277 eV per atom and 13.2 Å³ per atom, and is listed with 30 atoms in its primitive cell. On its own mesh of k-points, that structure's gap is 5.6 eV in r²SCAN.", "No moments survive from a start with parallel spins.", "The band gap is indirect, from the zone-boundary point k = (1, 0, 0) to Γ. The least direct gap lies at Γ. Here k is in the reciprocal axes of the conventional cell."]}, "run_times": {"relaxation_and_ground_state": ["The learned potential PET-MAD, first guess at the structure, which DFT may not use (30 atoms): 14 s on 4 vCPUs (AMD EPYC).", "r²SCAN single point, 2 runs (30 atoms): 7 s (30 k-points, spin-polarised) and 14 s (147 k-points) on 16 vCPUs (AMD EPYC).", "r²SCAN relaxation (30 atoms, 30 k-points, 5 steps): 12 s on 16 vCPUs (AMD EPYC).", "r²SCAN single point with band energies, 2 runs (30 atoms, 30 k-points): 10 s (bands at 21 k-points) and 23 s (bands at 88 k-points) on 16 vCPUs (AMD EPYC).", "Together these used 19 vCPU-minutes."]}}